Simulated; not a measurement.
{"formula": "Ni3OF5", "space_group": "P1", "property": "Bader charges", "method": {"name": "r²SCAN+U (U = 2.4 eV on Ni), with Bader's analysis of the density", "program": "our DFT code", "known_error": "In our tests on over 100 crystals, our DFT code's and VASP's mean charges of an element differed by 0.01 e in the median, and by about 0.3 e at most, in perchlorates, where our DFT code's match a calculation with all the electrons."}, "notes": ["A Bader charge is not an oxidation state: in a salt it's usually smaller, and in an alloy it also counts how the atoms share the space.", "Our own script averages the atoms' charges, and gives any maximum of the density on a bond between two like atoms of a non-metal or metalloid to those atoms.", "The remaining notes are on the crystal's structure and ground state.", "In our tests on five chlorides and bromides, the gap in r²SCAN with a U was up to 1.5 eV too narrow. We have tested no fluoride, whose gap may be several eV too narrow.", "r²SCAN+U can choose the wrong magnetic order, or give one to a crystal that really has none."], "values": {"mean_charges_e": {"Ni": 1.52, "O": -0.78, "F": -0.75}, "mean_basin_volumes_Å3": {"Ni": 8.6, "O": 12.4, "F": 12.2}}, "structure": {"cell": {"a": 4.652, "b": 5.566, "c": 7.677, "alpha": 86.13, "beta": 90, "gamma": 90.03}, "sites": [["Ni", "1a", 0, 0, 0], ["Ni", "1a", 0, 0.6713, 0.3219], ["Ni", "1a", 0.5037, 0.4959, 0.9886], ["Ni", "1a", 0.512, 0.8402, 0.6576], ["Ni", "1a", 0.5253, 0.1594, 0.3291], ["Ni", "1a", 0.9984, 0.3237, 0.6537], ["O", "1a", 0.7041, 0.1272, 0.558], ["O", "1a", 0.8127, 0.961, 0.2259], ["F", "1a", 0.2026, 0.0323, 0.7651], ["F", "1a", 0.2043, 0.3657, 0.4215], ["F", "1a", 0.2064, 0.6982, 0.091], ["F", "1a", 0.3047, 0.8665, 0.4271], ["F", "1a", 0.3097, 0.5321, 0.7532], ["F", "1a", 0.3148, 0.1966, 0.0964], ["F", "1a", 0.704, 0.7953, 0.8912], ["F", "1a", 0.7044, 0.462, 0.2222], ["F", "1a", 0.8083, 0.6277, 0.5572], ["F", "1a", 0.8119, 0.2981, 0.8909]], "relaxed_in": "r²SCAN+U (U = 2.4 eV on Ni)", "starting_structure": "a calculated one from the Alexandria database"}, "ground_state": {"method": "r²SCAN+U", "program": "our DFT code", "energy_above_hull_meV_per_atom": 68, "magnetic_order": "antiferromagnetic"}, "run_times": {"this_property": ["Our DFT code, r²SCAN+U single point with Bader charges (36 atoms, 100 k-points, spin-polarised): 3.6 min on 16 vCPUs (AMD EPYC)."]}}